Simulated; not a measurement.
{"formula": "MgZr3Rh2", "space_group": "P4mm", "property": "electric field gradients and quadrupole couplings", "method": {"name": "r²SCAN", "program": "dft", "known_error": "In our tests on 74 crystals, none a known magnet or with a U, 83 quadrupole couplings lay typically 10% from the measured ones, but small ones can be far off, and in four salts with nearly degenerate d orbitals Fe's Mössbauer splittings were mostly 1.6 to 3 times too large."}, "notes": ["The gradients are for atoms at rest. Vzz is the tensor's principal value of largest size. A coupling is the size of eQVzz/h, for the isotope's tabulated quadrupole moment Q (Stone, IAEA, INDC(NDS)-0833, 2021). A site's number counts its element's sites in the structure's order.", "The gradients are those of the magnetic state, whose order, uneven filling of the orbitals or slight distortion can give a site a gradient or an asymmetry that the structure's symmetry forbids. Where it makes a site's atoms differ, the largest is given. An NQR line leaves out the hyperfine field of that order, which would split it.", "The remaining notes are on the crystal's structure and ground state.", "r²SCAN can give a metal moments that are too large, or that the real one lacks, and can choose the wrong order."], "caution": "The crystal's structure or ground state is in some doubt; see the notes after the results.", "structure": {"cell": {"a": 3.272, "c": 10.574}, "sites": [["Mg", "1a", 0, 0, 0], ["Zr", "1a", 0, 0, 0.2897], ["Zr", "1b", 0.5, 0.5, 0.4849], ["Zr", "1b", 0.5, 0.5, 0.7955], ["Rh", "1a", 0, 0, 0.6417], ["Rh", "1b", 0.5, 0.5, 0.1475]], "relaxed_in": "r²SCAN", "starting_structure": "a calculated one from the Open Quantum Materials Database"}, "values": {"sites": {"Mg": {"Vzz_1e21_V_per_m2": 0.14, "asymmetry": 0.0, "Vzz_axis": "along c (towards a neighbouring Zr)", "isotope": "25Mg", "quadrupole_coupling_size_MHz": 0.67, "highest_NQR_line_MHz": 0.201}, "Zr1": {"Vzz_1e21_V_per_m2": 4.72, "asymmetry": 0.0, "isotope": "91Zr", "quadrupole_coupling_size_MHz": 20.1, "highest_NQR_line_MHz": 6.03}, "Zr2": {"Vzz_1e21_V_per_m2": 2.37, "asymmetry": 0.0, "isotope": "91Zr", "quadrupole_coupling_size_MHz": 10.1, "highest_NQR_line_MHz": 3.02}, "Zr3": {"Vzz_1e21_V_per_m2": 2.22, "asymmetry": 0.0, "isotope": "91Zr", "quadrupole_coupling_size_MHz": 9.43, "highest_NQR_line_MHz": 2.83}, "Rh1": {"Vzz_1e21_V_per_m2": 0.36, "asymmetry": 0.0}, "Rh2": {"Vzz_1e21_V_per_m2": -2.81, "asymmetry": 0.0}}}, "ground_state": {"method": "r²SCAN", "program": "dft", "energy_above_hull_meV_per_atom": 75, "magnetic_order": "ferromagnetic", "kind_of_order_is_decided_in_this_method": false}, "notes_on_the_results": {"notes": ["At Zr1, Zr2, Zr3, Rh1 and Rh2, a coarser mesh of k-points may change the gradient by up to a quarter, or by 0.04 × 10²¹ V/m² where it is small.", "The remaining notes are on the crystal's structure and ground state.", "The magnetic order is undecided, since the lowest states are too close to rank with confidence."]}, "run_times": {"this_property": ["r²SCAN single point with electric field gradients, 2 runs (6 atoms, spin-polarised): 41 s (1,568 k-points) and 81 s (3,380 k-points) on 16 vCPUs (AMD EPYC)."]}}